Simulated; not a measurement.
{"formula": "ZnGaAlTe4", "space_group": "I-4", "property": "Pockels effect", "method": {"name": "r²SCAN perturbation theory for χ⁽²⁾, the Raman tensors and the Born charges, and r²SCAN+rVV10 finite displacements for the vibrations at Γ, in a clamped cell at 0 K and at low optical frequency", "program": "The DFT code, with our own scripts for combining those by Veithen, Gonze and Ghosez's formula", "known_error": "In our tests on three crystals whose gaps in r²SCAN are under 1.5 eV, CdSe's r was 0.9 times the measured one, GaAs's 1.4 times, and CuCl's had the wrong sign."}, "notes": ["r is in Voigt's notation, with x, y and z along a, b and c. Symmetry gives the entries that aren't listed, and all change sign in the inverted crystal.", "Each largest value is over all polarisations of the light and directions of the field. The field's sense, which isn't given, is the one that makes r positive, and its parts' signs follow that.", "A field E changes the refractive index n by −n³rE/2.", "The values leave out spin–orbit coupling.", "The remaining notes are on the crystal's structure and ground state.", "The gap in r²SCAN+rVV10 is typically 20 to 30% too narrow, by our tests.", "With spin–orbit coupling a gap in r²SCAN+rVV10 is usually too narrow, so it needn't be nearer the real one than the gap without."], "structure": {"cell": {"a": 5.988, "c": 11.8}, "sites": [["Zn", "2a", 0, 0, 0], ["Ga", "2b", 0, 0, 0.5], ["Al", "2c", 0, 0.5, 0.25], ["Te", "8g", 0.2336, 0.2634, 0.6335]], "relaxed_in": "r²SCAN+rVV10", "starting_structure": "a calculated one, made by putting other elements into a structure from the Materials Project or the Crystallography Open Database and relaxing it with the learned potential PET-OMat"}, "values": {"largest_r_pm_per_V": 5.11, "largest_n3r_pm_per_V": 122, "largest_n3r_over_the_permittivity_along_the_field_pm_per_V": 11.4, "of_the_largest_r": {"light_polarised": "at θ = 54° from z and φ = −41° from x", "field": "at θ = 57° from z and φ = −39° from x", "electrons_part_pm_per_V": 4.85, "ions_part_pm_per_V": 0.27, "clamped_permittivity_along_the_field": 10.7, "vibrations_that_give_most": [{"frequency_cm-1": 63, "part_pm_per_V": 0.52, "kinetic_energy": "77% on Te and 14% on Zn"}, {"frequency_cm-1": 197, "part_pm_per_V": -0.28, "kinetic_energy": "68% on Ga and 31% on Te"}]}, "r_pm_per_V": {"r41": -4.42, "r63": -4.27, "r51": 0.76, "r13": 0.62}, "electrons_parts_pm_per_V": {"r41": -4.16, "r63": -4.21, "r51": 0.49, "r13": 0.49}, "ions_parts_pm_per_V": {"r41": -0.26, "r63": -0.06, "r51": 0.27, "r13": 0.12}, "refractive_indices_for_light_polarised": {"across c": 2.871, "along c": 2.887}}, "ground_state": {"method": "r²SCAN+rVV10", "program": "dft", "energy_above_hull_meV_per_atom": 1, "magnetic_order": "none"}, "notes_on_the_results": {"notes": ["The electrons' response keeps r²SCAN's own gap, which is about 1.4 eV on its k-mesh, though a mesh can miss the band edges. The cell is clamped, as above its acoustic resonances, so the part that a piezoelectric strain adds is left out.", "The product n³r is largest for about the same light and field as r.", "The ratio of n³r to the clamped permittivity along the field is largest for about the same light and field as r."]}, "run_times": {"this_property": ["r²SCAN DFPT Raman tensors and χ⁽²⁾ with their ground state (7 atoms, 4×4×4 k-mesh, 9×9×9 k-mesh for the density and further k-points of its own for the field's response): 12 min on 16 vCPUs (AMD EPYC).", "r²SCAN+rVV10 finite-difference Γ-point phonons with their ground state (7 atoms, 75 k-points): 22 s on 16 vCPUs (AMD EPYC).", "r²SCAN DFPT permittivity and Born charges with their ground state (7 atoms, 75 k-points, 7×7×7 k-mesh for the density and further k-points of its own for the field's response): 31 s on 16 vCPUs (AMD EPYC).", "Together these used 3.4 vCPU-hours."]}}